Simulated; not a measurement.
{"formula": "La3NiSn3Ge2", "space_group": "P-62m", "property": "Bader charges", "method": {"name": "r²SCAN, with Bader's analysis of the density", "program": "our DFT code", "known_error": "In our tests on over 100 crystals, our DFT code's and VASP's mean charges of an element differed by 0.01 e in the median, and by about 0.3 e at most, in perchlorates, where our DFT code's match a calculation with all the electrons."}, "notes": ["A Bader charge is not an oxidation state: in a salt it's usually smaller, and in an alloy it also counts how the atoms share the space.", "Our own script averages the atoms' charges, and gives any maximum of the density on a bond between two like atoms of a non-metal or metalloid to those atoms.", "Electrons between the atoms, as in an electride, count as an atom's unless the density has a maximum there.", "The values leave out spin–orbit coupling."], "structure": {"cell": {"a": 7.681, "c": 4.373}, "sites": [["La", "3f", 0.395, 0, 0], ["Ni", "1a", 0, 0, 0], ["Sn", "3g", 0.7663, 0, 0.5], ["Ge", "2d", "1/3", "2/3", 0.5]], "relaxed_in": "r²SCAN", "starting_structure": "a calculated one from the Alexandria database"}, "values": {"mean_charges_e": {"La": 1.39, "Ni": -0.54, "Sn": -0.41, "Ge": -1.2}, "mean_basin_volumes_Å3": {"La": 23.4, "Ni": 16.6, "Sn": 27.1, "Ge": 27.5}}, "ground_state": {"method": "r²SCAN", "program": "our DFT code", "energy_above_hull_meV_per_atom": 122, "magnetic_order": "none"}, "run_times": {"this_property": ["Our DFT code, r²SCAN single point with Bader charges (9 atoms, 539 k-points): 84 s on 4 vCPUs (Intel Xeon)."]}}